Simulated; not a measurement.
{"material": "amorphous SiO₂/largely crystalline HfO₂ with an oxide layer of Be, at 10.9×10¹⁴ cations/cm²", "family": "thinner and thicker dipole layers between amorphous silica and largely crystalline hafnia", "design": {"dopant": "Be", "codopant": null, "share": 50, "cations": 12}, "added_cations_1e14_per_cm2": {"Be": 10.88}, "method": "Learned potentials made this structure. NEP89 quenched the two films, and PET-MAD relaxed them, and then, with every mass set to 25 u, melted the middle of the stack at 5000 K, held it at 3200 K for 4.5 ps, cooled it to 1400 K in 9 ps and then to 100 K, and relaxed it. r²SCAN at 500 eV (PAW, Γ point, dipole correction) then relaxed it for up to 12 steps, towards 0.12 eV/Å. Atoms tagged 0 stayed where the potentials put them, and those tagged 2 moved as one body. The undoped stacks' and crystalline oxides' values were calculated beforehand in the DFT code, with the same PAW files. A threshold shift is the vacuum step of a blank, which is the same stack with a layer of HfO₂, less this stack's. The blank's layer has as many cations as this one. What HSE06 adds to the blank is taken from a blank with eight. No cell was tested for whether bonds still join the silica to the hafnia.", "check_against_measurements": "At this dose the method failed its check. With La, Al and Y, mean shifts from the blank were 0.37 V off, where predicting no shift gives 0.29, though the three came out in the measured order. From the stack with no layer, which wasn't the check's zero, they were 0.20 V off. The measured values were interpolated or scaled from other doses, and the other elements and quantities are unchecked at this one. No measured shift was compared for Be.", "limits": "There is no silicon channel, gate metal or fixed charge, and the layer was put at the interface by hand. The potentials have no explicit long-range electrostatics. PET-MAD's energies favour large dipoles more than r²SCAN's do, so it probably exaggerates differences between layers. The slab's free faces can set its gap. The melt's height is fixed by an assumed volume for each oxide, which the added thickness mostly repeats.", "note": "This is one small glass. Its step scatters from glass to glass by 0.6 to 1.2 V, depending on the layer, so only the mean of many is a prediction. A state's shares are as the DFT code divides it among the atoms, and another division would give other shares.", "zero_of_the_shifts": "The blank only adds HfO₂ to HfO₂, which should shift nothing, yet its vacuum step lies 0.41 ± 0.05 V from that of the stack with no layer, for an unknown cause. So the zero of these shifts is unsure by about that much, and those from the blank were mostly more negative than the measured ones. This layer's mean shift is negative from the blank and positive from the stack with no layer, so the calculation doesn't show which way it moves a threshold.", "threshold_shift_of_all_cells_V": {"mean": -0.054, "standard_error": 0.084, "cells": 128, "mean_from_the_stack_with_no_layer": 0.356}, "r2SCAN": {"vacuum_step_hafnia_less_silica_eV": -0.277, "slab_gap_eV": 4.138, "highest_filled_state_shares": {"Si": 0.0, "O": 0.96, "Hf": 0.04, "Be": 0.0}, "lowest_empty_state_shares": {"Si": 0.02, "O": 0.42, "Hf": 0.55, "Be": 0.02}, "threshold_shift_V": -1.567, "largest_force_left_eV_per_angstrom": 0.079, "dopants": {"Be": {"effective_coordination_number": 3.27, "oxygen_bond_angstrom": 1.592, "share_of_its_oxygens_on_Si": 0.52, "share_of_its_oxygens_on_Hf": 0.56}}, "Si_O_Si_bridges": 40, "oxygens_on_one_Si": 16, "O_O_bonds": 0}, "structure_from_the_learned_potentials": {"cell_angstrom": [10.5, 10.5, 28.0], "elements": "Si O O O O Si O Si O O O O O O O O Si O O O O Si Si O Si Si Si Si O O O O O O O O O Si O O O Si Si O O O Si O Si Si Si Si O O Si O O O O O O O Si Si O O Si Si O Si O O Hf O O O Hf O O Hf O Hf Hf Hf O O O Hf Hf Hf O O O O O O O O O O O Hf O Hf Hf O O O Hf Hf O Hf O Hf O O O O O Hf Hf O O O O O Hf O O O O Hf Hf O Hf O O O O O O O Hf Hf O O Be O O O O O Be Be O Be Be Be O Be Be O Be O Be Be Be O", "tags": "111110011001101000000000011101110111111111001001100110110110101100000001212111111121211212121212122122221121111111212222212221112212211122221222111111111111111111111111", "positions_angstrom": [[2.651, 9.647, 10.875], [4.473, 5.211, 10.926], [6.754, 0.706, 15.317], [2.421, 8.072, 10.665], [4.118, 10.298, 10.433], [8.188, 0.898, 6.741], [1.486, 5.811, 5.092], [1.973, 2.764, 13.286], [0.032, 9.809, 11.804], [5.612, 6.841, 7.088], [10.018, 4.666, 8.351], [6.809, 4.318, 11.5], [8.302, 8.29, 12.706], [2.063, 1.444, 7.712], [8.799, 9.394, 10.249], [3.98, 1.221, 5.763], [5.26, 0.381, 6.334], [0.76, 6.857, 7.407], [5.217, 0.581, 7.934], [10.128, 4.132, 5.845], [8.543, 2.496, 7.067], [6.962, 6.324, 7.887], [1.515, 7.2, 6.001], [6.756, 0.891, 5.929], [4.861, 9.972, 9.043], [1.461, 6.785, 10.975], [7.477, 3.946, 12.895], [5.875, 1.696, 14.39], [9.312, 0.175, 5.766], [3.238, 3.461, 12.529], [6.401, 6.889, 11.631], [10.494, 7.192, 11.398], [3.102, 7.544, 6.215], [8.94, 1.392, 11.697], [4.763, 1.001, 13.428], [2.9, 9.94, 12.455], [6.269, 9.404, 9.615], [9.798, 2.364, 12.684], [1.775, 10.459, 9.825], [10.184, 1.149, 9.511], [6.478, 5.607, 9.253], [3.598, 5.015, 12.261], [1.259, 4.335, 5.805], [4.125, 8.691, 8.349], [1.522, 5.77, 9.696], [7.865, 5.227, 7.021], [2.407, 1.551, 6.081], [6.331, 7.388, 14.312], [6.666, 8.02, 12.78], [0.943, 5.465, 8.228], [9.067, 4.085, 7.1], [7.728, 9.173, 9.02], [4.726, 2.462, 15.333], [0.387, 9.993, 7.631], [9.681, 0.243, 10.812], [9.908, 1.918, 14.207], [1.448, 0.438, 5.386], [6.84, 2.624, 13.512], [2.279, 5.982, 12.194], [7.754, 7.709, 8.32], [9.071, 3.822, 12.709], [8.077, 10.421, 8.086], [6.054, 5.563, 10.799], [1.604, 4.825, 15.575], [0.643, 8.482, 5.448], [5.111, 9.277, 6.009], [0.287, 9.986, 6.008], [4.492, 8.036, 6.893], [2.027, 2.975, 5.348], [0.948, 0.635, 8.632], [1.867, 4.512, 7.308], [4.077, 10.349, 15.615], [8.386, 9.694, 21.37], [5.445, 5.072, 15.926], [4.505, 9.687, 22.856], [5.783, 9.149, 18.69], [8.858, 0.911, 18.608], [6.991, 1.087, 18.03], [8.405, 9.55, 19.285], [8.684, 5.602, 15.488], [4.892, 8.099, 16.502], [4.175, 7.883, 18.515], [0.551, 0.933, 22.467], [0.764, 7.68, 15.947], [7.271, 0.945, 21.087], [8.323, 6.147, 19.163], [3.476, 8.184, 14.19], [5.802, 0.94, 22.48], [7.509, 7.998, 18.398], [3.143, 6.178, 21.376], [2.905, 9.44, 19.246], [1.696, 9.68, 22.894], [5.843, 6.641, 18.636], [4.505, 6.182, 22.857], [3.267, 6.198, 19.256], [1.697, 6.178, 22.894], [2.128, 7.862, 17.443], [6.95, 6.194, 22.908], [1.7, 2.679, 22.893], [0.688, 5.877, 18.971], [4.555, 4.438, 20.892], [0.553, 7.931, 22.471], [4.551, 0.935, 20.895], [0.552, 4.431, 22.47], [0.278, 0.551, 15.31], [0.158, 5.27, 16.22], [4.508, 2.69, 22.849], [5.074, 3.561, 17.834], [6.441, 5.026, 17.703], [0.804, 8.195, 19.013], [1.4, 3.887, 14.318], [2.143, 0.819, 18.589], [9.265, 0.718, 16.69], [9.628, 4.5, 18.738], [9.798, 0.945, 20.883], [3.052, 2.71, 19.26], [9.802, 7.939, 20.887], [4.555, 7.93, 20.898], [9.755, 9.694, 22.841], [5.802, 4.44, 22.482], [8.388, 6.194, 21.376], [9.992, 7.946, 17.489], [7.273, 7.942, 21.09], [6.951, 2.692, 22.902], [6.948, 9.692, 22.899], [7.4, 6.682, 16.565], [2.205, 4.536, 18.683], [7.288, 9.111, 16.559], [2.024, 0.93, 21.079], [9.756, 6.188, 22.849], [8.297, 4.351, 17.069], [8.386, 2.695, 21.371], [3.141, 9.681, 21.377], [1.527, 0.999, 16.794], [5.671, 10.49, 17.116], [0.456, 10.159, 18.9], [9.8, 4.442, 20.886], [2.029, 7.929, 21.086], [7.273, 4.447, 21.091], [2.025, 4.43, 21.081], [8.594, 2.813, 19.291], [9.759, 2.69, 22.843], [5.804, 7.938, 22.485], [3.141, 2.682, 21.372], [9.634, 7.179, 14.716], [2.078, 6.287, 15.027], [4.608, 10.243, 12.545], [9.188, 9.775, 14.771], [1.257, 9.268, 14.79], [2.719, 4.32, 16.658], [4.355, 5.646, 13.593], [0.664, 3.255, 18.466], [8.133, 10.36, 15.771], [3.682, 1.117, 14.769], [5.75, 9.274, 12.554], [4.427, 2.365, 18.536], [2.432, 9.215, 13.752], [4.098, 8.854, 15.41], [2.231, 1.461, 14.208], [5.755, 5.776, 14.496], [9.64, 8.454, 11.614], [4.148, 0.973, 18.014], [9.05, 8.48, 14.051], [0.833, 2.52, 12.149], [6.429, 7.88, 15.863], [4.566, 3.754, 16.273], [3.256, 6.706, 14.102], [7.292, 5.087, 14.058]]}, "structure_after_r2SCAN": {"cell_angstrom": [10.5, 10.5, 28.0], "elements": "Si O O O O Si O Si O O O O O O O O Si O O O O Si Si O Si Si Si Si O O O O O O O O O Si O O O Si Si O O O Si O Si Si Si Si O O Si O O O O O O O Si Si O O Si Si O Si O O Hf O O O Hf O O Hf O Hf Hf Hf O O O Hf Hf Hf O O O O O O O O O O O Hf O Hf Hf O O O Hf Hf O Hf O Hf O O O O O Hf Hf O O O O O Hf O O O O Hf Hf O Hf O O O O O O O Hf Hf O O Be O O O O O Be Be O Be Be Be O Be Be O Be O Be Be Be O", "tags": "111110011001101000000000011101110111111111001001100110110110101100000001212111111121211212121212122122221121111111212222212221112212211122221222111111111111111111111111", "positions_angstrom": [[2.651, 9.663, 10.874], [4.432, 5.286, 10.913], [6.728, 0.776, 15.312], [2.418, 8.087, 10.674], [4.104, 10.321, 10.408], [8.188, 0.898, 6.741], [1.486, 5.811, 5.092], [1.954, 2.826, 13.269], [0.018, 9.834, 11.8], [5.612, 6.841, 7.088], [10.018, 4.666, 8.351], [6.751, 4.349, 11.492], [8.281, 8.337, 12.667], [2.063, 1.444, 7.712], [8.797, 9.412, 10.239], [3.98, 1.221, 5.763], [5.26, 0.381, 6.334], [0.76, 6.857, 7.407], [5.217, 0.581, 7.934], [10.128, 4.132, 5.845], [8.543, 2.496, 7.067], [6.962, 6.324, 7.887], [1.515, 7.2, 6.001], [6.756, 0.891, 5.929], [4.861, 9.972, 9.043], [1.438, 6.807, 10.957], [7.458, 3.989, 12.872], [5.858, 1.754, 14.376], [9.312, 0.175, 5.766], [3.229, 3.513, 12.518], [6.388, 6.932, 11.598], [10.459, 7.223, 11.328], [3.102, 7.544, 6.215], [8.928, 1.422, 11.673], [4.749, 1.049, 13.42], [2.88, 9.991, 12.445], [6.267, 9.4, 9.607], [9.78, 2.415, 12.648], [1.764, 10.443, 9.811], [10.188, 1.166, 9.503], [6.465, 5.618, 9.246], [3.561, 5.075, 12.252], [1.259, 4.335, 5.805], [4.125, 8.691, 8.349], [1.528, 5.787, 9.682], [7.865, 5.227, 7.021], [2.407, 1.551, 6.081], [6.318, 7.434, 14.28], [6.649, 8.062, 12.752], [0.943, 5.465, 8.228], [9.067, 4.085, 7.1], [7.727, 9.173, 9.018], [4.711, 2.525, 15.314], [0.387, 9.993, 7.631], [9.672, 0.266, 10.807], [9.876, 1.984, 14.177], [1.448, 0.438, 5.386], [6.833, 2.66, 13.486], [2.216, 5.989, 12.171], [7.754, 7.709, 8.32], [9.045, 3.867, 12.64], [8.077, 10.421, 8.086], [6.019, 5.601, 10.788], [1.584, 4.904, 15.544], [0.643, 8.482, 5.448], [5.111, 9.277, 6.009], [0.287, 9.986, 6.008], [4.492, 8.036, 6.893], [2.027, 2.975, 5.348], [0.948, 0.635, 8.632], [1.867, 4.512, 7.308], [4.029, 10.408, 15.596], [8.25, 9.76, 21.349], [5.43, 5.117, 15.9], [4.369, 9.753, 22.835], [5.683, 9.217, 18.649], [8.81, 0.97, 18.596], [6.948, 1.157, 18.009], [8.304, 9.615, 19.257], [8.632, 5.679, 15.475], [4.84, 8.123, 16.457], [4.08, 7.939, 18.476], [0.415, 0.999, 22.446], [0.704, 7.717, 15.929], [7.135, 1.011, 21.066], [8.176, 6.178, 19.127], [3.47, 8.261, 14.153], [5.667, 1.006, 22.46], [7.41, 8.068, 18.38], [3.007, 6.244, 21.355], [2.809, 9.5, 19.223], [1.56, 9.746, 22.874], [5.728, 6.697, 18.605], [4.369, 6.248, 22.837], [3.139, 6.282, 19.234], [1.562, 6.244, 22.874], [2.058, 7.926, 17.42], [6.814, 6.26, 22.888], [1.564, 2.745, 22.873], [0.576, 5.942, 18.959], [4.419, 4.504, 20.872], [0.417, 7.997, 22.45], [4.415, 1.001, 20.874], [0.416, 4.496, 22.449], [0.216, 0.599, 15.288], [0.139, 5.386, 16.163], [4.372, 2.756, 22.829], [5.027, 3.633, 17.828], [6.407, 5.096, 17.712], [0.727, 8.261, 18.994], [1.38, 3.961, 14.289], [2.08, 0.882, 18.563], [9.22, 0.754, 16.675], [9.535, 4.552, 18.736], [9.662, 1.011, 20.862], [2.956, 2.784, 19.237], [9.667, 8.005, 20.867], [4.42, 7.996, 20.877], [9.62, 9.76, 22.82], [5.666, 4.506, 22.462], [8.252, 6.26, 21.355], [9.929, 8.005, 17.46], [7.137, 8.008, 21.069], [6.815, 2.757, 22.882], [6.812, 9.758, 22.879], [7.344, 6.746, 16.554], [2.106, 4.609, 18.668], [7.225, 9.172, 16.533], [1.888, 0.996, 21.058], [9.621, 6.254, 22.828], [8.27, 4.426, 17.031], [8.25, 2.761, 21.351], [3.005, 9.747, 21.356], [1.472, 1.032, 16.771], [5.616, 10.586, 17.111], [0.375, 10.229, 18.89], [9.664, 4.508, 20.866], [1.893, 7.995, 21.065], [7.137, 4.513, 21.071], [1.889, 4.496, 21.06], [8.488, 2.877, 19.273], [9.623, 2.756, 22.822], [5.668, 8.004, 22.464], [3.005, 2.748, 21.351], [9.568, 7.253, 14.69], [2.086, 6.364, 15.016], [4.588, 10.271, 12.582], [9.127, 9.839, 14.736], [1.206, 9.312, 14.759], [2.662, 4.392, 16.654], [4.335, 5.712, 13.573], [0.569, 3.324, 18.419], [8.084, 10.41, 15.762], [3.653, 1.177, 14.752], [5.738, 9.317, 12.508], [4.329, 2.456, 18.517], [2.393, 9.268, 13.744], [4.06, 8.918, 15.395], [2.213, 1.525, 14.187], [5.741, 5.815, 14.482], [9.616, 8.481, 11.584], [4.084, 1.059, 17.995], [9.003, 8.542, 14.026], [0.82, 2.569, 12.126], [6.382, 7.938, 15.836], [4.574, 3.811, 16.261], [3.29, 6.782, 14.144], [7.271, 5.131, 14.028]]}, "run_times": ["melt and quench of 2 cells with the learned potential PET-MAD, 64 runs (168 atoms): 2,757 to 4,748 s each on 4 vCPUs (AMD EPYC, Intel Xeon).", "r²SCAN relaxation, 128 runs (168 atoms): 110 to 756 s each on 16 vCPUs (AMD EPYC, Intel Xeon).", "HSE06 single point, 4 runs (168 atoms): 396 to 638 s each on 16 vCPUs (AMD EPYC, Intel Xeon)."]}